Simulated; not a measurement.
{"material": "amorphous La₅₄Zr₄₆ oxide", "family": "amorphous high-κ oxides", "design": {"base": "Zr", "second": "La", "second_percent": 54, "third": null, "third_percent": 0, "fourth": null, "fourth_percent": 0, "nitrogen": 0}, "nominal_atomic_percent": {"La": 19.78, "O": 63.37, "Zr": 16.85}, "method": "One cell of this glass, which learned potentials quenched from the melt and DFT then relaxed. One cell's values scatter about the glass's. Springs kept the hot anions from pairing. So fast a quench leaves more disorder than a real glass has, and the composition may really crystallise or unmix. VASP then calculated the cells in r²SCAN+rVV10 at one k-point, without spin. A cell counts as relaxed if no force is over 0.15 eV/Å. A learned potential proposes how the ions follow a strain or a field, and directions in which it slides are pinned. That can leave one cell's modulus a fifth too high. The moduli are Voigt's averages, an upper bound. Neighbours are counted within 1.32 times the cation's usual distance to its three nearest anions, and their means are over the cations. The mean bond length averages each kind of bond's median. The formation energy is from the elements' crystals and molecules, whose runs had their own cutoff and k-meshes, with no correction. The electrons' responses are plain r²SCAN's. The spectrum is of independent electrons on a finer mesh, with the empty bands raised by HSE06's shift. Tauc's line is fitted where α is 30,000 to 200,000 per cm, and no gap is given where it ends well below the cells' lowest transitions. The index is at 633 nm, from ε∞ in a finite field, with that spectrum's dispersion.", "check_against_measurements": {"summary": "Against measurements on dense films and bulk glasses of oxides and oxynitrides, this method's mean error, and its root-mean-square error in a change, were: density 1% low and 5% (45 cases); Young's modulus 18% low and 21% (29 cases); index 1% high and 3% (34 cases); dielectric constant κ 3% low and 37% (76 cases); Tauc gap 13% low and 23% (31 cases, and 1 with no value). Over amorphous materials of all sorts, they were 1% high and 2% for 50 bond lengths, and 1% high and 13% for 53 coordination numbers. No formation energy or thermal conductivity was compared.", "properties": {"density": {"bar": "met", "least_change_taken_as_resolved": "12%"}, "Young's modulus": {"bar": "missed, with an error in a change of 21% (23% among films), against a bar of 11% and 64% for predicting no change", "least_change_taken_as_resolved": "26%"}, "refractive index": {"bar": "missed, with an error in a change of 4.1% among films, against a bar of 3.5% and 19% for predicting no change", "least_change_taken_as_resolved": "7%"}, "dielectric constant κ": {"bar": "missed, with an error in a change of 37% (45% among films), against a bar of 15% and 90% for predicting no change", "least_change_taken_as_resolved": "57%"}, "Tauc gap": {"bar": "missed, with an error in a change of 23%, against a bar of 9% and 39% for predicting no change", "least_change_taken_as_resolved": "26%"}, "mean bond length": {"bar": "missed, with an error in a change of 2.7% among films, against a bar of 2% and 22% for predicting no change", "least_change_taken_as_resolved": "4%"}, "mean coordination number": {"bar": "missed, with an error in a change of 13% (15% among films), against a bar of 10% and 69% for predicting no change", "least_change_taken_as_resolved": "17%"}}}, "known_limit": "In the comparison with measurements, five of nine films with much La or Zr had a calculated κ of 1.6 to 1.8 times the measured one, though two of LaLuO₃ had a third too little. So a rise in κ that comes from adding either may not be real.", "atoms_in_the_cell": {"La": 20, "O": 64, "Zr": 17}, "density_g_per_cm3": 5.89, "youngs_modulus_gpa": 104.971, "mean_coordination": 6.541, "mean_bond_length_angstrom": 2.328, "formation_energy_ev_per_atom": -3.727, "bulk_modulus_gpa": 106.215, "shear_modulus_gpa": 39.307, "failures": [], "structure_from_the_learned_potential": {"cubic_cell_side_angstrom": 11.485, "positions_angstrom": {"La": [[8.537, 9.69, 9.007], [11.315, 6.792, 7.577], [11.471, 1.923, 7.734], [5.255, 9.425, 6.506], [0.587, 3.89, 10.844], [6.28, 3.405, 0.186], [8.69, 3.43, 9.126], [0.508, 6.122, 2.561], [7.547, 11.445, 0.447], [7.963, 6.929, 5.805], [3.53, 6.527, 7.922], [5.073, 9.055, 0.136], [2.88, 0.774, 0.056], [6.192, 3.715, 6.367], [1.224, 8.601, 11.22], [10.953, 9.732, 2.506], [10.51, 9.97, 6.0], [0.761, 1.591, 3.503], [4.876, 0.785, 3.286], [8.698, 6.726, 0.604]], "O": [[2.209, 6.979, 9.961], [8.047, 7.576, 9.894], [6.87, 8.838, 5.06], [6.925, 1.651, 10.366], [7.528, 9.015, 0.977], [9.382, 0.195, 4.982], [10.477, 5.044, 0.602], [2.643, 4.578, 9.641], [6.998, 11.042, 2.899], [7.577, 6.903, 2.924], [5.873, 7.354, 7.57], [10.305, 4.842, 3.209], [4.75, 5.673, 1.829], [7.183, 2.096, 7.873], [9.835, 2.456, 3.54], [5.247, 8.65, 2.533], [3.684, 10.916, 5.079], [4.219, 1.658, 9.809], [10.934, 7.8, 1.179], [1.438, 11.424, 7.097], [5.326, 3.258, 2.868], [2.937, 10.088, 10.391], [2.202, 2.598, 7.422], [10.949, 4.005, 8.81], [2.443, 4.871, 3.774], [7.011, 1.559, 4.92], [0.609, 8.326, 5.905], [0.74, 1.481, 10.149], [5.44, 4.404, 8.948], [9.564, 10.975, 10.687], [1.935, 8.083, 3.279], [9.38, 8.298, 7.196], [10.124, 5.805, 5.911], [0.361, 3.19, 5.369], [2.926, 8.717, 7.266], [6.986, 10.978, 7.425], [7.698, 5.22, 7.619], [0.504, 9.136, 9.002], [2.855, 1.891, 2.207], [4.798, 1.924, 7.214], [9.737, 0.152, 1.914], [4.074, 11.08, 7.932], [2.979, 2.177, 4.85], [9.31, 8.972, 3.843], [7.665, 4.978, 10.494], [3.218, 7.654, 0.91], [0.094, 2.403, 1.424], [3.881, 8.124, 4.967], [1.96, 5.083, 1.089], [7.762, 2.064, 1.754], [9.742, 0.054, 7.686], [1.635, 5.706, 6.712], [3.968, 4.457, 6.756], [9.385, 2.698, 6.617], [9.662, 2.506, 11.209], [5.065, 6.807, 10.355], [4.806, 11.42, 1.105], [0.828, 10.685, 4.226], [7.789, 4.541, 4.706], [5.306, 6.003, 4.399], [3.985, 3.733, 0.265], [6.345, 10.487, 9.999], [7.855, 4.643, 1.569], [0.833, 10.981, 0.83]], "Zr": [[3.478, 3.858, 2.249], [6.539, 5.141, 3.146], [2.245, 4.085, 5.695], [4.009, 7.266, 3.128], [6.717, 6.234, 9.14], [8.374, 1.006, 3.418], [10.85, 0.776, 0.077], [3.801, 3.283, 8.688], [2.202, 10.079, 8.465], [7.344, 8.951, 3.088], [8.226, 0.919, 6.56], [3.212, 0.916, 6.465], [2.159, 9.17, 4.986], [9.584, 3.458, 1.657], [5.843, 0.702, 8.843], [3.455, 5.886, 11.291], [9.876, 4.027, 5.056]]}}, "structure_relaxed_by_dft": {"cubic_cell_side_angstrom": 11.47, "positions_angstrom": {"La": [[8.528, 9.672, 8.995], [11.264, 6.755, 7.585], [11.456, 1.924, 7.716], [5.246, 9.421, 6.513], [0.572, 3.9, 10.797], [6.283, 3.373, 0.201], [8.671, 3.448, 9.088], [0.515, 6.12, 2.526], [7.537, 11.426, 0.452], [7.938, 6.914, 5.769], [3.518, 6.512, 7.915], [5.057, 9.03, 0.149], [2.893, 0.77, 0.059], [6.169, 3.728, 6.321], [1.231, 8.578, 11.205], [10.919, 9.72, 2.486], [10.492, 9.952, 5.98], [0.715, 1.551, 3.478], [4.866, 0.779, 3.293], [8.686, 6.726, 0.61]], "O": [[2.183, 6.916, 9.965], [8.075, 7.555, 9.881], [6.835, 8.827, 5.056], [6.929, 1.641, 10.342], [7.506, 9.0, 0.985], [9.423, 0.253, 4.961], [10.478, 5.061, 0.593], [2.66, 4.532, 9.673], [6.998, 11.027, 2.9], [7.578, 6.887, 2.935], [5.87, 7.381, 7.588], [10.322, 4.839, 3.199], [4.763, 5.65, 1.869], [7.166, 2.098, 7.848], [9.81, 2.473, 3.513], [5.215, 8.612, 2.551], [3.699, 10.9, 5.066], [4.238, 1.684, 9.812], [10.898, 7.806, 1.148], [1.417, 11.405, 7.053], [5.323, 3.238, 2.897], [2.944, 10.058, 10.386], [2.195, 2.6, 7.398], [10.922, 4.071, 8.764], [2.491, 4.943, 3.775], [6.992, 1.546, 4.915], [0.625, 8.329, 5.922], [0.739, 1.485, 10.105], [5.412, 4.446, 8.889], [9.547, 10.968, 10.676], [1.911, 8.071, 3.287], [9.356, 8.29, 7.186], [10.108, 5.798, 5.875], [0.36, 3.161, 5.343], [2.939, 8.716, 7.286], [6.988, 10.962, 7.412], [7.69, 5.223, 7.604], [0.501, 9.106, 9.009], [2.843, 1.866, 2.202], [4.791, 1.92, 7.198], [9.745, 0.185, 1.906], [4.042, 11.094, 7.94], [3.003, 2.201, 4.828], [9.279, 8.982, 3.842], [7.638, 4.964, 10.483], [3.19, 7.605, 0.936], [0.09, 2.413, 1.405], [3.86, 8.075, 4.993], [1.958, 5.024, 1.099], [7.75, 2.058, 1.739], [9.74, 0.059, 7.666], [1.626, 5.694, 6.713], [3.953, 4.454, 6.721], [9.379, 2.698, 6.623], [9.659, 2.52, 11.168], [5.055, 6.788, 10.366], [4.814, 11.401, 1.095], [0.818, 10.672, 4.201], [7.797, 4.51, 4.69], [5.364, 5.97, 4.472], [4.006, 3.712, 0.308], [6.325, 10.464, 9.983], [7.862, 4.641, 1.573], [0.831, 10.986, 0.824]], "Zr": [[3.468, 3.824, 2.271], [6.527, 5.124, 3.137], [2.231, 4.093, 5.666], [3.978, 7.214, 3.168], [6.711, 6.238, 9.129], [8.355, 1.015, 3.418], [10.842, 0.781, 0.052], [3.803, 3.278, 8.654], [2.184, 10.081, 8.46], [7.302, 8.937, 3.089], [8.223, 0.924, 6.551], [3.195, 0.924, 6.442], [2.157, 9.164, 4.983], [9.585, 3.464, 1.638], [5.84, 0.701, 8.832], [3.452, 5.851, 11.296], [9.862, 4.015, 5.043]]}}, "run_times": ["melt and quench on the learned potential PET-MAD-S 1.6 (with VASP's single points, to correct its pressure), 6 runs (101 atoms): 4,371 to 7,516 s each on 4 vCPUs (AMD EPYC, Intel Xeon).", "r²SCAN+rVV10 relaxation in VASP, 6 runs (101 atoms): 406 to 1,103 s each on 16 vCPUs (AMD EPYC, Intel Xeon).", "r²SCAN response to a field in VASP, 4 runs (101 atoms): 2,086 to 3,832 s each on 16 vCPUs (AMD EPYC, Intel Xeon).", "r²SCAN+rVV10 force constants in VASP, 4 runs (101 atoms): 1,072 to 1,584 s each on 16 vCPUs (AMD EPYC, Intel Xeon).", "r²SCAN+rVV10 elastic constants in VASP, 6 runs (101 atoms): 1,488 to 2,418 s each on 16 vCPUs (AMD EPYC).", "HSE06 levels in VASP, 4 runs (101 atoms): 471 to 1,048 s each on 16 vCPUs (AMD EPYC, Intel Xeon).", "r²SCAN optical spectrum in VASP, 4 runs (101 atoms): 873 to 1,551 s each on 16 vCPUs (AMD EPYC, Intel Xeon).", "r²SCAN response to a field in VASP (again, by damped steps, as the Born charges had missed their sum rule) (101 atoms): 4,192 s on 16 vCPUs (AMD EPYC)."]}